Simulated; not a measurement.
{"formula": "MgAgSb", "space_group": "I-4c2", "property": "point defect", "of": {"defect": "Sb vacancy"}, "method": {"name": "DD-RSH-CAM supercell at one k-point, with the atoms held where r²SCAN left them after a search in PBEsol, and corrected for its size", "program": "VASP 6.6.1, with our DFT code for the band gap and the permittivities, and pydefect 0.10.1 for the correction", "known_error": "Seven anion vacancies' levels were 0.2 eV from measured ones on average."}, "notes": ["Charges from +3 to +1 were calculated, in a supercell of 96 atoms whose images lie 13.0 Å apart. There, at one mean-value k-point, away from Γ, VASP relaxed five defect structures with PBEsol, and then, with r²SCAN, the best at each charge that the defect held. A relaxation stops, often at its first step in the second functional, once it is predicted to gain under 4 meV more in the first or 8 meV in the second, and that gain is counted. One that runs out of steps may have up to 50 meV left. The size correction (after Kumagai and Oba) uses a static permittivity of 31 to 32 by axis.", "A shallow level's depth isn't the hybrid's own, since the model takes its mass and permittivity from the study in r²SCAN."], "caution": "Some of these results are doubtful; see the notes after them.", "structure": {"cell": {"a": 9.221, "c": 12.653}, "sites": [["Mg", "16i", 0.0276, 0.2809, 0.1133], ["Ag", "4a", 0, 0, 0.25], ["Ag", "4b", 0, 0, 0], ["Ag", "8e", 0.2801, 0.2801, 0.25], ["Sb", "16i", 0.0267, 0.2661, 0.3832]], "relaxed_in": "r²SCAN", "starting_structure": "a measured one from the Crystallography Open Database"}, "values": {"host_band_gap_eV": 0.15, "stable_charges": [1, 0], "further_charges_may_be_stable": true, "transition_levels": [{"charges": "+1/0", "above_valence_band_eV": 0.15, "below_conduction_band_eV": 0.0, "kind": "shallow donor"}]}, "ground_state": {"method": "r²SCAN", "program": "our DFT code", "energy_above_hull_meV_per_atom": 23, "magnetic_order": "none"}, "notes_on_the_results": {"notes": ["VASP then ran DD-RSH-CAM on one of the defect's structures and on the perfect cell, with the atoms held. Those are the states that were stable in r²SCAN or might become so, and the hybrid hasn't tested any other charge. The valence-band top is the perfect cell's highest level, moved by r²SCAN's step from its k-point to the true top, and the gap of 0.2 eV is DD-RSH-CAM's by our DFT code. These values leave out spin–orbit coupling, which hardly changes the ground state's gap. DD-RSH-CAM's share of exact exchange falls from 100% at short range to 5% at long range, which is the inverse of the crystal's electronic permittivity, and is half way between at 0.4 Å.", "As the Fermi level rises through the gap, the defect's charge goes from +1 to 0. (+1/0) is shallow: no supercell had that charge, and a hydrogen-like model with a calculated band mass of 0.27 free-electron masses binds it by under 0.01 eV. No negative state was found to be stable in the gap.", "Counting from the valence-band top, the study from r²SCAN's energies, in HSE06's gap of 0.3 eV, has (+1/0) shallow, under 0.01 eV from the conduction-band bottom by a hydrogen-like model.", "At a charge of +1, its 4 nearest Ag (at first 2.86 to 2.99 Å away) move by 0.1 to 0.4 Å inwards, and its 5 nearest Mg (at first 2.96 to 3.42 Å away) move about 0.05 Å outwards.", "No run was made at a charge of 0, so a deeper state there isn't ruled out. No run was made at a negative charge, since the search stops where PBEsol shows no level of the defect's own for more electrons, so such a state isn't ruled out.", "Another form of this crystal is 3 meV per atom lower, so this one may be unstable to a distortion that this supercell can't hold.", "The remaining notes are on the crystal's structure and ground state.", "In r²SCAN, a gap as narrow as this crystal's is often half the real one, or less."]}, "run_times": {"this_property": ["Our DFT code, r²SCAN DFPT permittivity and Born charges with their ground state (24 atoms, 75 k-points, 8×8×8 k-mesh for the density and further k-points of its own for the field's response): 20 min on 16 vCPUs (Intel Xeon).", "Our DFT code, RPA@r²SCAN dielectric matrix at one q-point with its ground state (24 atoms, 1 k-point, 2,244 empty bands, 100 eV screening cutoff): 3.8 min on 16 vCPUs (Intel Xeon).", "Our DFT code, DD-RSH-CAM single point (24 atoms, 3×3×3 k-mesh): 4.5 min on 16 vCPUs (Intel Xeon).", "Our DFT code, DD-RSH-CAM's screened stand-in single point with band energies, 3 runs (24 atoms, 3×3×3 k-mesh): from 1.9 min (bands at 4 k-points) to 16 min (bands at 10 k-points) on 32 vCPUs, summing to 21 min.", "Our DFT code, r²SCAN single point (24 atoms, 16 k-points): 24 s on 4 vCPUs (Intel Xeon).", "Our DFT code, HSE06 single point with band energies, 3 runs (24 atoms, 3×3×3 k-mesh): from 3.2 min (bands at 4 k-points) to 5.4 min (bands at 10 k-points) on 32 vCPUs (Intel Xeon), summing to 14 min.", "Our DFT code, r²SCAN single point with band energies (24 atoms, 75 k-points, bands at 4 k-points): 71 s on 4 vCPUs (Intel Xeon).", "Our DFT code, r²SCAN DFPT Γ-point phonons, permittivity and Born charges with their ground state (24 atoms, 75 k-points, 8×8×8 k-mesh for the density and further k-points of its own for the field's response): 21 min on 16 vCPUs (Intel Xeon).", "pydefect, finite-size charge corrections, 7 runs: 2 to 3 s each on 4 vCPUs (AMD EPYC), summing to 15 s.", "Its runs, timed or not, include those on the perfect crystal, and the semilocal search for the defect's structures."]}}